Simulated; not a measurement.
{"formula": "KAsH2", "space_group": "Pmmn", "property": "band gap", "method": {"name": "HSE06, without phonons or spin–orbit coupling, but for the values that name the coupling", "program": "dft", "known_error": "In our tests on 150 semiconductors to which it gave 1 to 4 eV, HSE06 missed the measured gap by 0.3 eV on average, and was up to about 1 eV too narrow in ionic ones."}, "values": {"band_gap_eV": 2.52, "gap_type": "direct", "valence_top_at": "Γ", "conduction_bottom_at": "Γ", "least_direct_gap_eV": 2.52, "band_gap_with_spin_orbit_eV": 2.53}, "structure": {"origin_choice": 2, "cell": {"a": 4.467, "b": 5.46, "c": 7.105}, "sites": [["K", "2a", 0.25, 0.25, 0.2454], ["As", "2a", 0.25, 0.25, 0.768], ["H", "4f", 0.0054, 0.25, 0.6184]], "relaxed_in": "r²SCAN", "starting_structure": "a calculated one from the Alexandria database"}, "ground_state": {"method": "r²SCAN", "program": "dft", "energy_above_hull_meV_per_atom": 1, "band_gap_eV": 2.14, "magnetic_order": "none"}, "notes_on_the_results": {"notes": ["The gap with spin–orbit coupling is HSE06's, plus the 0.01 eV that the coupling adds to the gap in r²SCAN on this structure."]}, "run_times": {"this_property": ["HSE06 single point with band energies (8 atoms, 64 k-points, bands at 1 k-point): 13 s on 16 vCPUs (Intel Xeon).", "r²SCAN+SOC single point with band energies (8 atoms, 72 k-points, with a search for the band edges over many further k-points): 5 s on 16 vCPUs (AMD EPYC).", "Together these used 4.8 vCPU-minutes.", "Of these, the runs added for a study of the band edges with spin–orbit coupling (methods run: r²SCAN+SOC) used 80 vCPU-seconds.", "A calculation may also rest on runs that weren't added for it."]}}